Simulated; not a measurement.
{"series": "Permittivity and gap: perovskite BaSnO₃, as a (110) film under biaxial strain", "what_changes": "the strain", "about": "These values are gathered from the members' own records, and the series may have further members that aren't given here. A pair of members is compared in the methods that have both. The methods disagree on it if two put it in opposite orders, each by more than any stated margin, and it's otherwise too close to tell if one is within that margin. Signs are counted likewise. A percentage is null where the mean size is within the margin. Agreement between methods doesn't show that they're right.", "quantities": [{"quantity": "1000 over the static permittivity normal to the film", "methods_and_checks": ["DFT in VASP at 0 K, in small ordered cells, from structures that the learned potential PET-MAD proposed. Each functional has its own relaxations. A ferroelectric cell's permittivity is that of one frozen domain. So a dopant or strain that makes it more polar can lower it here, and yet raise it at room temperature, by bringing the Curie point nearer. No such permittivity has a check against measurements. Of the checks against measurements that bear on such cells, r²SCAN+rVV10 passed 2 and missed 1, as the members' records say."], "members": [{"member": "−2%", "note": "Its own record lists a doubt.", "r²SCAN+rVV10": 52.9, "PBEsol": 51.7, "LDA": 54.2}, {"member": "0%", "note": "Its own record lists a doubt.", "r²SCAN+rVV10": 54.8, "PBEsol": 45.9, "LDA": 49.0}, {"member": "+2%", "note": "Its own record lists a doubt.", "r²SCAN+rVV10": 55.4, "PBEsol": 48.8, "LDA": 52.0}], "agreement": {"margin": 0.6, "all methods": {"on_each_member's_sign": {"agree": 3, "disagree": 0}, "on_each_pair's_order": {"agree": 0, "disagree": 2, "too_close_to_tell": 1}}, "PBEsol against r²SCAN+rVV10": {"on_each_member's_sign": {"agree": 3, "disagree": 0}, "on_each_pair's_order": {"agree": 0, "disagree": 2, "too_close_to_tell": 1}, "mean_difference": -5.57, "mean_absolute_difference_as_percent_of_the_mean_size": 10.2, "mean_absolute_difference_in_changes_between_members_as_percent_of_their_mean_size": 308.0}, "LDA against r²SCAN+rVV10": {"on_each_member's_sign": {"agree": 3, "disagree": 0}, "on_each_pair's_order": {"agree": 0, "disagree": 2, "too_close_to_tell": 1}, "mean_difference": -2.63, "mean_absolute_difference_as_percent_of_the_mean_size": 6.4, "mean_absolute_difference_in_changes_between_members_as_percent_of_their_mean_size": 284.0}}}, {"quantity": "1000 over the mean static permittivity", "methods_and_checks": ["DFT in VASP at 0 K, in small ordered cells, from structures that the learned potential PET-MAD proposed. Each functional has its own relaxations. A ferroelectric cell's permittivity is that of one frozen domain. So a dopant or strain that makes it more polar can lower it here, and yet raise it at room temperature, by bringing the Curie point nearer. No such permittivity has a check against measurements. Of the checks against measurements that bear on such cells, r²SCAN+rVV10 passed 2 and missed 1, as the members' records say."], "members": [{"member": "−2%", "note": "Its own record lists a doubt.", "r²SCAN+rVV10": 58.4, "PBEsol": 53.5, "LDA": 56.3}, {"member": "0%", "note": "Its own record lists a doubt.", "r²SCAN+rVV10": 54.5, "PBEsol": 46.6, "LDA": 49.1}, {"member": "+2%", "note": "Its own record lists a doubt.", "r²SCAN+rVV10": 48.5, "PBEsol": 43.1, "LDA": 45.9}], "agreement": {"margin": 0.6, "all methods": {"on_each_member's_sign": {"agree": 3, "disagree": 0}, "on_each_pair's_order": {"agree": 3, "disagree": 0}}, "PBEsol against r²SCAN+rVV10": {"on_each_member's_sign": {"agree": 3, "disagree": 0}, "on_each_pair's_order": {"agree": 3, "disagree": 0}, "mean_difference": -6.07, "mean_absolute_difference_as_percent_of_the_mean_size": 11.3, "mean_absolute_difference_in_changes_between_members_as_percent_of_their_mean_size": 30.3}, "LDA against r²SCAN+rVV10": {"on_each_member's_sign": {"agree": 3, "disagree": 0}, "on_each_pair's_order": {"agree": 3, "disagree": 0}, "mean_difference": -3.37, "mean_absolute_difference_as_percent_of_the_mean_size": 6.3, "mean_absolute_difference_in_changes_between_members_as_percent_of_their_mean_size": 33.3}}}, {"quantity": "the permittivity between fields of ±1 MV/cm normal to the film", "methods_and_checks": ["DFT in VASP at 0 K, in small ordered cells, from structures that the learned potential PET-MAD proposed. Each functional has its own relaxations. For such cells it has no check against measurements."], "members": [{"member": "−2%", "note": "Its own record lists a doubt.", "r²SCAN+rVV10": 18.9, "PBEsol": 19.3, "LDA": 18.5}, {"member": "0%", "note": "Its own record lists a doubt.", "r²SCAN+rVV10": 18.2, "PBEsol": 21.8, "LDA": 20.5}, {"member": "+2%", "note": "Its own record lists a doubt.", "r²SCAN+rVV10": 18.1, "PBEsol": 20.4, "LDA": 19.2}], "agreement": {"margin": 0.6, "all methods": {"on_each_member's_sign": {"agree": 3, "disagree": 0}, "on_each_pair's_order": {"agree": 0, "disagree": 2, "too_close_to_tell": 1}}, "PBEsol against r²SCAN+rVV10": {"on_each_member's_sign": {"agree": 3, "disagree": 0}, "on_each_pair's_order": {"agree": 0, "disagree": 2, "too_close_to_tell": 1}, "mean_difference": 2.1, "mean_absolute_difference_as_percent_of_the_mean_size": 11.4, "mean_absolute_difference_in_changes_between_members_as_percent_of_their_mean_size": null}, "LDA against r²SCAN+rVV10": {"on_each_member's_sign": {"agree": 3, "disagree": 0}, "on_each_pair's_order": {"agree": 0, "disagree": 2, "too_close_to_tell": 1}, "mean_difference": 1.0, "mean_absolute_difference_as_percent_of_the_mean_size": 6.9, "mean_absolute_difference_in_changes_between_members_as_percent_of_their_mean_size": null}}}, {"quantity": "the gap, in eV", "methods_and_checks": ["DFT in VASP at 0 K, in small ordered cells, from structures that the learned potential PET-MAD proposed. Each functional has its own relaxations, but for the hybrids and any G₀W₀, which are on the r²SCAN+rVV10 structures. Of the checks against measurements that bear on such cells, HSE06 passed 1 and missed none, as the members' records say."], "members": [{"member": "−2%", "note": "Its own record lists a doubt.", "r²SCAN+rVV10": 1.94, "PBEsol": 1.33, "LDA": 1.61, "HSE06": 2.97, "dielectric-dependent hybrid": 3.29}, {"member": "0%", "note": "Its own record lists a doubt.", "r²SCAN+rVV10": 1.62, "PBEsol": 0.96, "LDA": 1.22, "HSE06": 2.63, "dielectric-dependent hybrid": 2.9}, {"member": "+2%", "note": "Its own record lists a doubt.", "r²SCAN+rVV10": 1.22, "PBEsol": 0.77, "LDA": 0.99, "HSE06": 2.21, "dielectric-dependent hybrid": 2.4, "G₀W₀": 2.18}], "agreement": {"margin": 0.02, "all methods": {"on_each_member's_sign": {"agree": 3, "disagree": 0}, "on_each_pair's_order": {"agree": 3, "disagree": 0}}, "PBEsol against r²SCAN+rVV10": {"on_each_member's_sign": {"agree": 3, "disagree": 0}, "on_each_pair's_order": {"agree": 3, "disagree": 0}, "mean_difference": -0.573, "mean_absolute_difference_as_percent_of_the_mean_size": 36.0, "mean_absolute_difference_in_changes_between_members_as_percent_of_their_mean_size": 29.2}, "LDA against r²SCAN+rVV10": {"on_each_member's_sign": {"agree": 3, "disagree": 0}, "on_each_pair's_order": {"agree": 3, "disagree": 0}, "mean_difference": -0.32, "mean_absolute_difference_as_percent_of_the_mean_size": 20.1, "mean_absolute_difference_in_changes_between_members_as_percent_of_their_mean_size": 23.6}, "HSE06 against r²SCAN+rVV10": {"on_each_member's_sign": {"agree": 3, "disagree": 0}, "on_each_pair's_order": {"agree": 3, "disagree": 0}, "mean_difference": 1.01, "mean_absolute_difference_as_percent_of_the_mean_size": 63.4, "mean_absolute_difference_in_changes_between_members_as_percent_of_their_mean_size": 5.6}, "dielectric-dependent hybrid against r²SCAN+rVV10": {"on_each_member's_sign": {"agree": 3, "disagree": 0}, "on_each_pair's_order": {"agree": 3, "disagree": 0}, "mean_difference": 1.27, "mean_absolute_difference_as_percent_of_the_mean_size": 79.7, "mean_absolute_difference_in_changes_between_members_as_percent_of_their_mean_size": 23.6}}}]}